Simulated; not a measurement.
{"formula": "Zr3Ge", "space_group": "P4_2/n", "property": "a calculation that gave no result", "of": {"calculation": "the Boltzmann equation for a metal", "settings": {"spin-orbit": false, "functional": "PBEsol"}}, "method": {"name": "An attempt at harmonic phonons and their coupling to the electrons by linear response in PBEsol, without spin–orbit coupling, and then at the Boltzmann equation", "program": "dft"}, "structure": {"origin_choice": 2, "cell": {"a": 11.108, "c": 5.475}, "sites": [["Zr", "8g", 0.0342, 0.5701, 0.2425], ["Zr", "8g", 0.1106, 0.2229, 0.0287], ["Zr", "8g", 0.1434, 0.6682, 0.7174], ["Ge", "8g", 0.0454, 0.2083, 0.5371]], "relaxed_in": "r²SCAN", "starting_structure": "a calculated one from the Materials Project"}, "ground_state": {"method": "r²SCAN", "program": "dft", "energy_above_hull_meV_per_atom": 8, "magnetic_order": "none"}, "notes_on_the_results": {"notes": ["It was stopped before it finished. It's in PBEsol since the DFT code's linear response in r²SCAN could have outlasted the time that we give a run."]}, "run_times": {"this_calculation": ["PBEsol single point (32 atoms, 12 k-points): 51 s on 4 vCPUs (Intel Xeon).", "PBEsol single point (32 atoms, 160 k-points): 21 s on 16 vCPUs (AMD EPYC).", "PBEsol relaxation (32 atoms, 72 k-points, 6 steps): 23 s on 16 vCPUs (AMD EPYC).", "PBEsol DFPT electron–phonon coupling with its ground state, Boltzmann resistivity and Eliashberg equations, unfinished (32 atoms, 32 k-points, 4-point q-mesh): 20 h on 60 vCPUs (Intel Xeon).", "Together these used 1200 vCPU-hours."]}}